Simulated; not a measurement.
{"formula": "In2Te3", "space_group": "I4_1md", "property": "lattice thermal conductivity", "of": {"temperature_K": 300}, "method": {"name": "the phonons' Boltzmann equation by relaxation times, with three-phonon and isotope scattering, and wave-like tunnelling between branches, on forces from r²SCAN+rVV10", "program": "The DFT code and phono3py 4.13, with our own scripts for the force constants", "known_error": "In our tests near 300 K, some in PBEsol, crystals that were too anharmonic for this method or had imaginary modes came out at 0.3 to 4 times the measured value."}, "notes": ["An element's sites are numbered in the order in which the structure lists them.", "Wavevectors q are in the reciprocal axes of the conventional cell.", "The values leave out spin–orbit coupling.", "The remaining notes are on the crystal's structure and ground state.", "The gap in r²SCAN+rVV10 is typically 20 to 30% too narrow, by our tests.", "With spin–orbit coupling a gap in r²SCAN+rVV10 is usually too narrow, so it needn't be nearer the real one than the gap without."], "caution": "Some of these results are doubtful; see the notes after them.", "structure": {"cell": {"a": 8.071, "c": 12.424}, "sites": [["In", "8b", 0, 0.2342, 0], ["Te", "4a", 0, 0, 0.6119], ["Te", "8b", 0, 0.2385, 0.2251]], "relaxed_in": "r²SCAN+rVV10", "starting_structure": "a calculated one from the Alexandria database"}, "values": {"conductivity_W_per_m_K": null}, "ground_state": {"method": "r²SCAN+rVV10", "program": "dft", "energy_above_hull_meV_per_atom": 39, "magnetic_order": "none"}, "notes_on_the_results": {"notes": ["The conductivity isn't settled, since the fitted force constants give imaginary phonons, among them one of 6i cm⁻¹ at q = (2/7, 0, 0) (in the Brillouin zone of I4_1md), moving the atoms mostly perpendicular to c, with 69% of its kinetic energy on Te (38% on Te2 and 32% on Te1) and 31% on In, which may be the fit's error or a real instability.", "With the imaginary modes simply left out, phono3py gives 0.54 W/(m K) at 300 K, as a mean over directions, with principal values from 0.33 to 0.64. That is by relaxation times and tunnelling, and without four-phonon scattering. It may be far off, and counts as no value. In our test in DFT, five real crystals with modes of up to 110i cm⁻¹ came out at 0.3 to 1.9 times their measured conductivities.", "In its harmonic spectrum, by frozen waves, a mode at Γ or on the zone's boundary is too soft, beside the calculation's noise, to be sure of its frequency or that it's real.", "The remaining notes are on the crystal's structure and ground state.", "The crystal lies 39 meV per atom above another structure of this formula, one from our own calculations in space group Cc."]}, "run_times": {"this_property": ["Drawing of randomly displaced supercells: 1 s on 4 vCPUs (Intel Xeon).", "r²SCAN+rVV10 single point, 112 runs: from 9 s (30 atoms, 2×2×2 k-mesh) to 42 s (50 atoms, 12 k-points) on 16 vCPUs (AMD EPYC), summing to 31 min.", "r²SCAN+rVV10 single point, 20 runs (30 atoms, 4 k-points): 15 to 21 s each on 4 vCPUs (AMD EPYC), summing to 5.9 min.", "r²SCAN DFPT permittivity and Born charges with their ground state (10 atoms, 75 k-points, further k-points of its own for the field's response): 66 s on 16 vCPUs (AMD EPYC).", "phono3py, harmonic phonons, after a fit of force constants to given forces (10 atoms, 810 q-points): 28 s on 16 vCPUs (AMD EPYC).", "phono3py, phonon Boltzmann transport by relaxation times with three-phonon scattering, after a fit of force constants to given forces (10 atoms, 810 q-points): 69 s on 16 vCPUs (AMD EPYC).", "Together these used 9.4 vCPU-hours."]}}